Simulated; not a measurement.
{"formula": "Zr3Sb", "space_group": "I-4", "property": "surface energy and work function", "of": {"face": "(1 0 1)", "terminations": ["Zr, with Zr at 0.62 Å and Sb at 0.82 Å beneath it as cut", "Zr, with Sb at 0.56 Å beneath it as cut"]}, "method": {"name": "r²SCAN on a slab", "program": "dft", "known_error": "In our r²SCAN tests, work functions were 0.2 eV too low on average and up to 0.7 (37 faces of 16 crystals), and five elements' mean surface energies within 21% of measurement; compounds' are untested."}, "notes": ["The surface stress is rough: in our test on one face of a metal, it went from 0.8 to 1.9 N/m with the mesh and the thickness.", "The cut breaks 23.4 Zr–Zr (3.09 to 3.65 Å) and 13.8 Zr–Sb (2.90 to 3.07 Å) bonds per nm², for the two new faces together.", "The slab's two sides differ, so its energy and stress are their means, and any pair of numbers is in the order of the terminations.", "The slab is bare and stoichiometric. A learned potential (PET-OMat) chose its cut and starting positions, from which r²SCAN relaxed it, with its middle held. A reconstruction may have been missed, and no other thickness was tried.", "The values leave out spin–orbit coupling."], "caution": "The crystal's structure or ground state is in some doubt; see the notes after the results.", "values": {"mean_surface_energy_J_per_m2": 1.62, "work_function_eV": [3.41, 3.52], "mean_tensile_surface_stress_averaged_over_directions_N_per_m": 1.0, "outer_atoms_move_out_from_slab_middle_A": [{"Zr": -0.46}, {"Zr": -0.24}]}, "structure": {"cell": {"a": 11.403, "c": 5.71}, "sites": [["Zr", "8g", 0.0257, 0.1423, 0.2243], ["Zr", "8g", 0.0804, 0.6063, 0.039], ["Zr", "8g", 0.1835, 0.7158, 0.4881], ["Sb", "8g", 0.0362, 0.21, 0.7217]], "relaxed_in": "r²SCAN", "starting_structure": "a calculated one from the Materials Project", "slab": {"atoms": 32, "thickness_A": 10.2, "surface_cell": {"a": 8.55, "b": 8.55, "gamma": 83.6}}}, "ground_state": {"method": "r²SCAN", "program": "dft", "energy_above_hull_meV_per_atom": 0, "magnetic_order": "none"}, "notes_on_the_results": {"notes": ["Another cut of this face gives 1.6 J/m², as the mean of its two sides.", "The remaining notes are on the crystal's structure and ground state.", "Only estimates put some other structures of this formula higher, so one may still be lower. They rest partly on a stored DFT result in the DFT code's r²SCAN+rVV10, shifted by a fit to the scale of the DFT code's r²SCAN, and partly on a structure that a learned potential relaxed, and DFT didn't."]}, "run_times": {"this_property": ["The learned potential PET-OMat, first guess at the structure, which DFT may not use (16 atoms): 12 s on 4 vCPUs (AMD EPYC).", "The learned potential PET-OMat, screening and relaxations of candidate slabs, 3 runs (at most 112 atoms): from 63 s (1 face) to 4.8 min (15 faces) on 16 vCPUs, summing to 7.1 min.", "r²SCAN relaxation in a fixed cell, 5 runs (32 atoms, cell with vacuum): from 70 s (28 k-points, 6 steps) to 2.0 min (25 k-points, 6 steps) on 16 vCPUs (AMD EPYC), summing to 8.0 min.", "r²SCAN single point, 8 runs: from 53 s (32 atoms, 50 k-points, cell with vacuum) to 1.8 min (16 atoms, 900 k-points) on 16 vCPUs (AMD EPYC), summing to 11 min.", "Together these used 6.9 vCPU-hours.", "These runs were for 5 cuts of its faces together."]}}